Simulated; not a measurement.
{"formula": "CoRhGa2", "space_group": "P4/mmm", "property": "plasma frequency and Fermi velocity", "method": {"name": "r²SCAN", "program": "The DFT code and BoltzTraP2 26.3.1", "known_error": "In our tests on 28 metals, its plasma frequencies missed the measured ones by 13% in the median and were mostly too high, most of all in the magnets Fe and FeSn, at 1.7 and 2.6 times the measured."}, "notes": ["BoltzTraP2 interpolated the bands from 2248 irreducible k-points. The sums over the Fermi surface are at 300 K, without spin–orbit coupling, averaged over magnetic domains. The plasma frequency is Drude's, unscreened. All electrons are taken to have one mean free path λ, which isn't calculated. Correlations that make electrons heavier are left out.", "These are the figures of the magnetic order that is given, and can change much with that order.", "The remaining notes are on the crystal's structure and ground state.", "r²SCAN puts the magnetic metals Cr, Fe and Co too low in energy beside many of their compounds, so one that has been made can seem unstable, most of all where that element is among its competing phases.", "r²SCAN can give a metal moments that are too large, or that the real one lacks, and can choose the wrong order."], "caution": "The crystal's structure or ground state is in some doubt; see the notes after the results.", "values": {"plasma_frequency_eV": 4.09, "rms_fermi_velocity_1e5_m_per_s": 4.72, "resistivity_times_mean_free_path_1e-16_ohm_m2": 16.9, "lowest_plasma_frequency_eV": 4.03, "highest_plasma_frequency_eV": 4.2, "resistivity_times_mean_free_path_along_best_axis_1e-16_ohm_m2": 15.4, "resistivity_times_mean_free_path_along_worst_axis_1e-16_ohm_m2": 17.7}, "structure": {"cell": {"a": 2.926, "c": 5.914}, "sites": [["Co", "1a", 0, 0, 0], ["Rh", "1b", 0, 0, 0.5], ["Ga", "2h", 0.5, 0.5, 0.2363]], "relaxed_in": "r²SCAN", "starting_structure": "a calculated one from the Alexandria database"}, "ground_state": {"method": "r²SCAN", "program": "dft", "energy_above_hull_meV_per_atom": 7, "magnetic_order": "antiferromagnetic"}, "notes_on_the_results": {"notes": ["The plasma frequency is 4.03 eV in the ab plane and 4.20 along c, with a root mean square of 4.09. On their own k-mesh, these sums have 0.36 states per eV and atom at the Fermi level.", "The resistivity times λ is 17.7 × 10⁻¹⁶ Ω m² in the ab plane and 15.4 along c, with a harmonic mean of 16.9.", "The remaining notes are on the crystal's structure and ground state.", "Learned potentials relaxed some other structures of this formula and put them higher, and DFT didn't calculate them, so one may still be lower.", "In its magnetic order, a distortion strains the crystal by up to 0.5%, which is averaged out in the structure that is given."]}, "run_times": {"this_property": ["r²SCAN single point with band energies, 9 runs (8 atoms, 2,048 k-points, spin-polarised): from 20 s (bands at 138 k-points) to 34 s (bands at 750 k-points) on 16 vCPUs (AMD EPYC), summing to 4.3 min.", "BoltzTraP2, band interpolation and Boltzmann transport, 4 runs (8 atoms): from 8 s (10 bands, 138 irreducible k-points) to 44 s (12 bands, 2,248 irreducible k-points) on 4 vCPUs (Intel Xeon), summing to 75 s.", "Together these used 73 vCPU-minutes."]}}